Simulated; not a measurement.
{"formula": "LaYMg6", "space_group": "P-6m2", "property": "Bader charges", "method": {"name": "r²SCAN, with Bader's analysis of the density", "program": "our DFT code", "known_error": "In our tests on over 100 crystals, our DFT code's and VASP's mean charges of an element differed by 0.01 e in the median, and by about 0.3 e at most, in perchlorates, where our DFT code's match a calculation with all the electrons."}, "notes": ["Sites are numbered by element in the order of the structure's list, and are given only where an element's atoms differ by 0.05 e or more.", "A Bader charge is not an oxidation state: in a salt it's usually smaller, and in an alloy it also counts how the atoms share the space.", "Our own script averages the atoms' charges, and gives any maximum of the density on a bond between two like atoms of a non-metal or metalloid to those atoms.", "Electrons between the atoms, as in an electride, count as an atom's unless the density has a maximum there."], "caution": "The crystal's structure or ground state is in some doubt; see the notes after the results.", "values": {"mean_charges_e": {"La": 0.59, "Y": 1.08, "Mg": -0.28}, "charges_of_unlike_sites_e": {"Mg1": -0.34, "Mg2": -0.22}, "mean_basin_volumes_Å3": {"La": 31.5, "Y": 23.3, "Mg": 25.9}}, "structure": {"cell": {"a": 6.81, "c": 5.227}, "sites": [["La", "1a", 0, 0, 0], ["Y", "1d", "1/3", "2/3", 0.5], ["Mg", "3j", 0.5042, 0.4958, 0], ["Mg", "3k", 0.8253, 0.1747, 0.5]], "relaxed_in": "r²SCAN", "starting_structure": "a calculated one from the Materials Project"}, "ground_state": {"method": "r²SCAN", "program": "our DFT code", "energy_above_hull_meV_per_atom": 40, "magnetic_order": "none"}, "notes_on_the_results": {"notes": ["The remaining notes are on the crystal's structure and ground state.", "The crystal's relaxation began in space group Amm2 with 8 atoms in the primitive cell, and ended within 0.03 Å of the higher symmetry of space group P-6m2.", "Another structure of this formula, one from the Materials Project in space group R-3m, lies 36 meV per atom below the crystal."]}, "run_times": {"this_property": ["Our DFT code, r²SCAN single point with Bader charges (8 atoms, 420 k-points): 23 s on 4 vCPUs (Intel Xeon)."]}}